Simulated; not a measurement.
{"step": "Al(CH3CH(CH2)CH3)(Me-amd)* → Al(Me-amd)* + CH3CH(CH2)CH3*", "abbreviations": {"CH3CH(CH2)CH3": "isobutyl, C4H9", "Me-amd": "N,N'-dimethylacetamidinate, C4H9N2"}, "face": "IrAl(110)", "about": "Part of a network of reactions for the thermal atomic layer deposition of IrAl on itself. The slab was cut from the crystal at rev-vdW-DF2's lattice (a = 3.006 Å), and is 6.5 Å thick, with its lowest 50% of atoms held and Al and Ir outermost. In rev-vdW-DF2 it had the lowest surface energy, by only 1 to 3%, of 8 endings of 5 low-index faces that aren't polar, each in its smallest cell, at chemical potentials midway between those of the film's equilibria with its two neighbouring solids. In rev-vdW-DF2's tests of this slab with Cl, CO and an adatom, a finer k-mesh than the energies' moved an energy of adsorption by up to 0.04 eV (2.2%), a wider cell (where the site was the same) by 0.02 eV (1.0%), and more held layers by 0.08 eV (4.1%), where the percentages are of those energies' mean size.", "method": "Plane-wave PAW DFT in our DFT code. rev-vdW-DF2 made the structures and vibrations, from starts that learned potentials proposed, and r²SCAN+rVV10, optB88-vdW and RPBE are single points on those structures. optB88-vdW is close kin to rev-vdW-DF2, so their agreement shows little, and RPBE has no dispersion, so it binds large fragments too weakly. A star marks what is adsorbed. Each fragment is alone in its cell on a clean face, where a film that grows is crowded and rough. Energies are electronic, with no zero-point energy unless they say so. The slab is Al56Ir56, with its lowest 56 atoms held, in a cell of 1.79 nm² by 25 Å, with a dipole correction. Its k-mesh is 2×2 shifted for structures and 2×2 shifted for energies, which are extrapolated from a Gaussian smearing of 0.2 eV. Each energy had a search for lower electronic states. rev-vdW-DF2's also tested for a magnet, and the other methods have spin only where it found one. Wavenumbers are with the slab held still, so by the reduced mass the stretch of a bond to one of its atoms is too low, by up to about half where that atom is much the lighter. Reactants and products are each at their lowest found, and apart, from runs that aren't among those timed here. Atoms count as bonded within 1.22 times the sum of their covalent radii plus 0.1 Å, and hollows of different stacking aren't told apart.", "search": "The learned potential PET-MAD began 18 scans and 40 guesses with the bonds half made, and refined the lowest, which it also tried at 24 other places. Another learned potential climbed from 32 copies of the lowest tops. DFT tried 2 of the lowest paths, and a lower one may exist. Moves between sites and conformers are taken to be faster than the step. One calculator jumped between all these structures, which is the likely cause of any warning on its trajectory's energy.", "known_errors": ["Against 15 barriers of small molecules on Ru, Rh, Ir and NiAl, derived from measurements (three are those of functionals that match molecular beams, one of them RPBE), the mean absolute error was 0.41 eV (46% of the mean size) in rev-vdW-DF2, 0.50 (55%) in r²SCAN+rVV10, 0.35 (39%) in optB88-vdW and 0.16 (18%) in RPBE. On average rev-vdW-DF2 put the 7 from the gas 0.56 eV (77%) too low, the 5 splittings on the surface 0.29 eV (31%) too low and the 3 recombinations 0.28 eV (22%) too high. In rev-vdW-DF2, 29 differences between them of over 0.2 eV (0.87 on average) were 58% off, and 86% had the right sign. So rev-vdW-DF2 missed our pass mark (0.2 eV and 25%, with differences under 50% off and 85% right in sign). RPBE met it. Trends between faces are barely tested. No measured case had a halogen, a precursor or a large ligand, or was on Mo or a silicide.", "In all 26 whole reactions that were checked against tabulated enthalpies (of metal halides, carbonyls and RuO₄), all four methods put the way from the gaseous precursor to the film too far uphill, by a mean 1.6 to 1.9 eV a molecule (47% to 57% of the mean size). Their spread doesn't show this error, and how it's shared among the steps is unknown.", "A random 162 steps were searched again on PET-MAD alone, about three times as hard and from another seed. In rev-vdW-DF2 its top was over 0.1 eV lower (about 14% of a typical barrier) in 24, and that much higher in 11. Only 10 of the lower ones were converged saddles that lead to the products, and those were at most 0.5 eV lower.", "As a test of the program alone, VASP made r²SCAN+rVV10 single points on the same structures for 1099 steps of smaller fragments without spin. Its barriers differed from our DFT code's by a mean 0.004 eV (0.6% of their mean size), and by at most 0.03."], "outcome": "The top is a saddle that was converged on DFT's forces, with a negative curvature along its mode. DFT relaxations from its two sides gave the structures before and after it. Those could stop at 0.05 eV/Å, so either may be a shelf and no true minimum.", "top_above_the_reactants_eV": {"r²SCAN+rVV10": 0.86, "optB88-vdW": 1.06, "RPBE": 0.8}, "reaction_energy_eV": {"rev-vdW-DF2": -0.11, "r²SCAN+rVV10": -0.2, "optB88-vdW": 0.03, "RPBE": -0.62, "range": "0.65 eV, 271% of their mean size (0.23 eV without RPBE)", "signs": "too near zero to tell"}, "rates": {"about": "By transition-state theory, at kT/h over the highest in free energy of the top and the two sides, with no tunnelling, diffusion or count of equivalent paths. Where two fragments meet, a constant is per site, and is to be multiplied by both coverages. The adsorbate's atoms vibrate harmonically on a rigid slab, with imaginary modes and those under 50 cm⁻¹ raised to that, which understates the entropy of what is loosely bound.", "°C": [200, 300, 400], "forward": {"rev-vdW-DF2_zero_point_change_to_the_top_eV": -0.07, "rev-vdW-DF2_prefactor_over_the_top_at_300_°C_per_s": "3.6e+13", "log10_rate_constant_per_s": {"rev-vdW-DF2": [4.1, 5.8, 7.0], "r²SCAN+rVV10": [5.1, 6.6, 7.7], "optB88-vdW": [2.9, 4.8, 6.2], "RPBE": [5.7, 7.2, 8.2], "range": [2.8, 2.4, 2.0], "range_without_RPBE": [2.2, 1.8, 1.5]}}, "backward": {"rev-vdW-DF2_zero_point_change_to_the_top_eV": -0.08, "rev-vdW-DF2_prefactor_over_the_top_at_300_°C_per_s": "1.0e+12", "log10_rate_constant_per_s": {"rev-vdW-DF2": [1.5, 3.3, 4.6], "r²SCAN+rVV10": [1.5, 3.3, 4.6], "optB88-vdW": [1.8, 3.6, 4.8], "RPBE": [-2.3, 0.2, 2.0], "range": [4.1, 3.4, 2.8], "range_without_RPBE": [0.3, 0.3, 0.2]}}}, "in_rev-vdW-DF2": {"apart": {"Al(CH3CH(CH2)CH3)(Me-amd)*": "Al to 1 Al and 1 Ir; N to 1 Al", "Al(Me-amd)*": "Al to 2 Al and 2 Ir", "CH3CH(CH2)CH3*": "C to 1 Ir"}, "along_the_path": {"before": {"eV_against_the_top_on_the_structures_mesh": -0.94, "parting_Al1–C2_Å": 1.98, "bonded": "Al to 1 Al and 1 Ir; N to 1 Al"}, "top": {"eV_against_the_top_on_the_structures_mesh": 0.0, "parting_Al1–C2_Å": 2.74, "bonded": "Al to 2 Al and 2 Ir; C to 1 Al"}, "after": {"eV_against_the_top_on_the_structures_mesh": -0.79, "parting_Al1–C2_Å": 4.35, "bonded": "Al to 2 Al and 2 Ir; C to 1 Ir"}}, "at_the_top": {"bonds_to_the_slab_Å": {"Al1–Ir(s)": [2.48, 2.61], "Al1–Al(s)": [2.68, 3.03], "C2–Al(s)": [2.13]}, "own_bonds_Å": {"C2–H3": 1.15, "C2–C5": 1.54, "C5–H6": 1.14, "C5–C7": 1.53, "C5–C11": 1.52, "Al1–N19": 1.95, "C15–N19": 1.45, "Al1–C20": 2.36, "N19–C20": 1.34, "C20–C21": 1.49, "Al1–N25": 1.93, "C20–N25": 1.34, "N25–C26": 1.44}, "bader_charge_e": 0.62, "bader_charges_e": {"Al1": 2.12, "C2": -0.67, "C5": 0.07, "C7": 0.02, "C11": 0.02, "C15": 0.36, "N19": -1.35, "C20": 0.98, "C21": 0.01, "N25": -1.37, "C26": 0.36}, "work_function_eV": {"clean": 5.18, "with_it": 4.05}, "d_band_centre_of_the_bonded_atoms_when_clean_eV": -1.7, "largest_move_of_a_slab_atom_Å": 0.11, "wavenumbers_cm-1": "148i 32 43 53 59 61 72 83 100 107 119 126 146 159 174 206 212 237 250 262 275 303 311 365 402 465 502 528 557 578 586 796 804 883 910 930 938 966 1010 1035 1060 1085 1105 1124 1124 1128 1136 1162 1229 1246 1260 1334 1342 1348 1361 1379 1399 1417 1421 1424 1426 1437 1438 1440 1443 1444 1450 1498 1508 2395 2415 2847 2894 2900 2913 2917 2943 2951 2953 2975 2978 2990 2994 2995 2995 3013 3057", "structure_Å": "Al1 0.00 0.00 1.86; C2 -1.76 2.10 2.04; H3 -2.87 2.24 1.81; H4 -1.86 1.29 2.80; C5 -1.27 3.41 2.68; H6 -1.07 4.14 1.84; C7 -2.33 4.06 3.57; H8 -1.99 5.03 3.97; H9 -2.57 3.40 4.42; H10 -3.27 4.23 3.01; C11 0.05 3.25 3.42; H12 0.83 2.82 2.77; H13 -0.07 2.56 4.28; H14 0.41 4.22 3.80; C15 -1.79 -1.90 3.73; H16 -2.56 -1.88 2.95; H17 -1.38 -2.93 3.78; H18 -2.27 -1.67 4.70; N19 -0.77 -0.92 3.39; C20 0.38 -0.77 4.05; C21 0.74 -1.50 5.30; H22 1.62 -1.07 5.79; H23 -0.11 -1.50 6.00; H24 0.96 -2.55 5.06; N25 1.18 0.07 3.38; C26 2.51 0.46 3.78; H27 2.52 0.98 4.75; H28 3.21 -0.39 3.83; H29 2.90 1.16 3.02; Al(s) -1.00 1.74 0.08; Al(s) 1.49 -1.81 -0.07; Ir(s) -0.99 -0.94 -0.21; Ir(s) 1.44 0.81 -0.17"}}, "notes": ["Whatever has over nine atoms other than H is in a wider cell than the rest. Each energy is taken against its own cell's clean slab."], "run_times": ["a search for a fragment's poses with the learned potential PET-MAD (141 atoms): 1,500 s on 16 vCPUs (Intel Xeon).", "a search for a step's saddles with the learned potential PET-MAD (141 atoms): 2,041 s on 16 vCPUs (Intel Xeon).", "rev-vdW-DF2 search for a saddle and its ends in our DFT code, with the learned potential PET-MAD choosing the steps, 2 runs (141 atoms): 601 to 8,957 s each on 16 vCPUs (AMD EPYC, Intel Xeon).", "rev-vdW-DF2 relaxation of a slab in our DFT code (112 atoms): 81 s on 16 vCPUs (AMD EPYC).", "rev-vdW-DF2 single point on a slab in our DFT code, with a search for lower electronic states, 3 runs (112 to 141 atoms): 57 to 1,291 s each on 16 vCPUs (AMD EPYC, Intel Xeon).", "r²SCAN+rVV10 single point on a slab in our DFT code, with a search for lower electronic states, 2 runs (112 to 141 atoms): 245 to 921 s each on 16 vCPUs (AMD EPYC, Intel Xeon).", "optB88-vdW single point on a slab in our DFT code, with a search for lower electronic states, 2 runs (112 to 141 atoms): 75 to 125 s each on 16 vCPUs (AMD EPYC).", "RPBE single point on a slab in our DFT code, with a search for lower electronic states, 2 runs (112 to 141 atoms): 42 to 50 s each on 16 vCPUs (AMD EPYC).", "searches for saddles and their ends with a learned potential, and not DFT (141 atoms): 24 s on one shared H100.", "rev-vdW-DF2 force constants of an adsorbate by finite differences in our DFT code, 5 runs (141 atoms): 1,000 to 3,330 s each on 16 vCPUs (AMD EPYC, Intel Xeon)."]}